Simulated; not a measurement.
{"conductor": "MoP (WC type)", "space_group": "P-6m2 (187)", "shape": "a free-standing (0001) film with both faces ending in P", "atoms_in_the_bare_cut's_repeat": "Mo3P4", "nominal_thickness_nm_at_r²SCAN's_lattice": 1.11, "series": ["The (0001) films of MoP (WC type) with both faces ending in P", "Conductors' bare films of about 1.15 nm in thickness"], "about": "The ballistic conductance counts the channels that are open along the current, with the atoms at rest. It's the most that this perfect periodic structure could pass, with ideal contacts, and isn't a resistivity: a real line conducts far less once it's longer than a mean free path, and roughness can scatter its surface's states most.", "method": "Plane-wave PAW DFT in VASP, in r²SCAN, PBEsol, RPBE and PBEsol+SOC, at 450 eV, with the datasets P and Mo_pv, about 15 Å of vacuum and no dipole correction. The structure is r²SCAN's, and in PBEsol and RPBE it's scaled evenly to that method's own bulk volume, without being relaxed again. PBEsol+SOC adds spin–orbit coupling to PBEsol's converged potential, without further self-consistency. The self-consistent run, which gives the work function, has a Gaussian smearing of 0.06 eV, and k-points that span 60 Å or more. In its fixed potential we took the bands and their slopes at 800 k-points in r²SCAN, on a mesh that is 4 times as fine near the Fermi level. Our own script then continued each level linearly across its cell of that mesh, found the chemical potential at 300 K, and averaged the number of open channels over the electrons' energies. The bulk's values are calculated likewise, along the same direction. The nominal thickness is that of a layer that holds the conductor's atoms at the bulk's mean volume for an atom. The excess energy is at 0 K, over as much of the bulk crystal as its atoms make, with the rest as black P. That is a lower bound, as the conductor may form a richer compound before it can stand beside that element. That element is as each method relaxes it, and with no dispersion its layers can drift far apart, in RPBE above all. 1 fΩ m² is 10⁻¹⁵ Ω m², and one quantum is 77.5 µS.", "structure_found_by": "It's a flat cut through the crystal. It keeps r²SCAN's bulk lattice along its plane, in the shortest repeat. PBEsol relaxed all its atoms, both as cut and from a shaken start with no symmetry. The shaken one ended no lower, to within 4 meV, so r²SCAN then relaxed the other. Longer repeats and other packings weren't searched, so it needn't be the lowest form, and a real film might reconstruct or break up. r²SCAN's relaxation has 0.1 eV of smearing, and k-points that span 40 Å or more. With those it also tried a start with parallel moments and one with mixed signs. No moment of 0.1 μB stayed that lowers the cell by 3 meV, so the final runs start with no spin.", "tests": "Our sums gave free electrons' exact conductance within 1% in one, two and three dimensions, but they can miscount at a node or a small gap, usually upwards, unless the mesh there is very fine. Several metals' bulk conductances are within about 1% of those that a second code, our DFT code, gave by another method, and CoSi's and CuAl2's within 3%. A finer mesh moved most tested bulks' by at most about 1%. In seven films, of Cu, Ru, Mo, NiAl, MoP, CoSi and NbAs, a cutoff of 600 eV, 5 Å more vacuum, denser k-points or a finer mesh for the bands moved r²SCAN's conductance by at most 1.1%, its excess energy by 0.4% and its work function by 0.03 eV (0.7%). ", "lab_check": "The conductance hasn't been checked against measurements. The work functions missed our check, on 24 clean faces of ten elements, in films of 1.5 nm or more, against Derry, Kern and Worth's recommended values (as arXiv:1902.07811 quotes them). On average r²SCAN's were 0.28 eV (5.9%) off, PBEsol's 0.20 eV (4.2%) and RPBE's 0.41 eV (8.7%), mostly too low, where our mark was 5%. Their changes between faces were 38 to 43% off, against a mark of 35%, though about 89% had the right sign.", "doubts": ["Some of these results are doubtful; see the notes after them."], "results": {"r²SCAN": {"ballistic_conductance_along": {"[11-20]": {"in_quanta_of_2e2_over_h_per_nm_of_width": 3.9, "per_area_of_the_cross_section_per_fOhm_m2": 0.271, "the_bulk's_per_fOhm_m2": 0.6, "over_the_bulk's": 0.453, "quanta_with_the_chemical_potential_shifted_by_eV": {"-0.2": 8.08, "-0.1": 4.16, "+0.1": 5.75, "+0.2": 8.24}, "conductivity_over_the_bulk's_if_all_states_had_one_lifetime": 0.265}, "[1-100]": {"in_quanta_of_2e2_over_h_per_nm_of_width": 3.89, "per_area_of_the_cross_section_per_fOhm_m2": 0.271, "the_bulk's_per_fOhm_m2": 0.593, "over_the_bulk's": 0.456, "quanta_with_the_chemical_potential_shifted_by_eV": {"-0.2": 7.92, "-0.1": 4.1, "+0.1": 5.71, "+0.2": 8.05}, "conductivity_over_the_bulk's_if_all_states_had_one_lifetime": 0.265}}, "density_of_states_at_the_chemical_potential_per_eV_and_atom_of_the_conductor": 0.272, "the_bulk's_density_of_states": 0.369, "work_function_eV": 5.61, "excess_energy_eV_per_atom": 0.216, "excess_energy_per_nominal_surface_J_m2": 1.33}, "PBEsol": {"lengths_scaled_by": 0.993, "ballistic_conductance_along": {"[11-20]": {"in_quanta_of_2e2_over_h_per_nm_of_width": 4.47, "per_area_of_the_cross_section_per_fOhm_m2": 0.313, "the_bulk's_per_fOhm_m2": 0.628, "over_the_bulk's": 0.499, "quanta_with_the_chemical_potential_shifted_by_eV": {"-0.2": 8.25, "-0.1": 4.6, "+0.1": 6.33, "+0.2": 8.96}, "conductivity_over_the_bulk's_if_all_states_had_one_lifetime": 0.279}, "[1-100]": {"in_quanta_of_2e2_over_h_per_nm_of_width": 4.45, "per_area_of_the_cross_section_per_fOhm_m2": 0.312, "the_bulk's_per_fOhm_m2": 0.62, "over_the_bulk's": 0.503, "quanta_with_the_chemical_potential_shifted_by_eV": {"-0.2": 8.12, "-0.1": 4.49, "+0.1": 6.25, "+0.2": 8.68}, "conductivity_over_the_bulk's_if_all_states_had_one_lifetime": 0.279}}, "density_of_states_at_the_chemical_potential_per_eV_and_atom_of_the_conductor": 0.34, "the_bulk's_density_of_states": 0.384, "work_function_eV": 5.45, "excess_energy_eV_per_atom": 0.224, "excess_energy_per_nominal_surface_J_m2": 1.4}, "RPBE": {"lengths_scaled_by": 1.0061, "ballistic_conductance_along": {"[11-20]": {"in_quanta_of_2e2_over_h_per_nm_of_width": 4.43, "per_area_of_the_cross_section_per_fOhm_m2": 0.307, "the_bulk's_per_fOhm_m2": 0.604, "over_the_bulk's": 0.507, "quanta_with_the_chemical_potential_shifted_by_eV": {"-0.2": 7.93, "-0.1": 4.6, "+0.1": 6.41, "+0.2": 8.89}, "conductivity_over_the_bulk's_if_all_states_had_one_lifetime": 0.29}, "[1-100]": {"in_quanta_of_2e2_over_h_per_nm_of_width": 4.4, "per_area_of_the_cross_section_per_fOhm_m2": 0.304, "the_bulk's_per_fOhm_m2": 0.597, "over_the_bulk's": 0.51, "quanta_with_the_chemical_potential_shifted_by_eV": {"-0.2": 7.78, "-0.1": 4.49, "+0.1": 6.34, "+0.2": 8.64}, "conductivity_over_the_bulk's_if_all_states_had_one_lifetime": 0.29}}, "density_of_states_at_the_chemical_potential_per_eV_and_atom_of_the_conductor": 0.356, "the_bulk's_density_of_states": 0.408, "work_function_eV": 5.37, "excess_energy_eV_per_atom": 0.174, "excess_energy_per_nominal_surface_J_m2": 1.06}, "PBEsol+SOC": {"lengths_scaled_by": 0.993, "ballistic_conductance_along": {"[11-20]": {"in_quanta_of_2e2_over_h_per_nm_of_width": 4.08, "per_area_of_the_cross_section_per_fOhm_m2": 0.286, "the_bulk's_per_fOhm_m2": 0.627, "over_the_bulk's": 0.456, "quanta_with_the_chemical_potential_shifted_by_eV": {"-0.2": 8.05, "-0.1": 4.41, "+0.1": 6.26, "+0.2": 8.83}, "conductivity_over_the_bulk's_if_all_states_had_one_lifetime": 0.241}, "[1-100]": {"in_quanta_of_2e2_over_h_per_nm_of_width": 4.05, "per_area_of_the_cross_section_per_fOhm_m2": 0.284, "the_bulk's_per_fOhm_m2": 0.619, "over_the_bulk's": 0.458, "quanta_with_the_chemical_potential_shifted_by_eV": {"-0.2": 7.95, "-0.1": 4.29, "+0.1": 6.18, "+0.2": 8.56}, "conductivity_over_the_bulk's_if_all_states_had_one_lifetime": 0.241}}, "density_of_states_at_the_chemical_potential_per_eV_and_atom_of_the_conductor": 0.334, "the_bulk's_density_of_states": 0.385}}, "agreement_on_the_conductance_per_area": {"[11-20]": {"range_across_methods_as_percent_of_their_mean": 14, "it_is": "below the bulk's in every method"}, "[1-100]": {"range_across_methods_as_percent_of_their_mean": 14, "it_is": "below the bulk's in every method"}}, "inside_the_film": {"about": "In r²SCAN. The shares of the conductance along [11-20] weigh each state by its projections on the atoms' spheres, which favour d orbitals.", "layers": 7, "spacings_of_the_top_layers_in_the_bulk_and_here_A": [[1.59, 1.539], [1.59, 1.634], [1.59, 1.568]], "percent_of_the_conductance_by_layer_from_the_top": [["P", 8.9], ["Mo", 28.2], ["P", 2.4], ["Mo", 20.8], ["P", 2.4], ["Mo", 28.2], ["P", 8.9]]}, "structure_in_r²SCAN": {"repeat_A": [[3.2359, 0.0, 0.0], [1.618, 2.8024, 0.0]], "currents'_directions": {"[11-20]": [1.0, 0.0, 0.0], "[1-100]": [0.0, -1.0, 0.0]}, "atoms_A": [["P", 1.618, 0.934, 7.509], ["Mo", 4.854, 2.802, 9.048], ["P", 1.618, 0.934, 10.682], ["Mo", 4.854, 2.802, 12.25], ["P", 1.618, 0.934, 13.818], ["Mo", 4.854, 2.802, 15.452], ["P", 1.618, 0.934, 16.991]]}, "notes_on_the_results": {"doubts": ["In PBEsol+SOC the conductance changes by over half within 0.1 eV of the chemical potential, so a small error in the levels would move it much."]}, "run_times": ["r²SCAN relaxation of a bulk crystal, in VASP, 3 runs (2 to 4 atoms): 23 to 117 s each on 16 vCPUs (AMD EPYC, Intel Xeon).", "r²SCAN bands of a bulk crystal, in VASP (2 atoms): 307 s on 16 vCPUs (AMD EPYC).", "PBEsol relaxation of a bulk crystal, in VASP, 4 runs (2 to 4 atoms): 12 to 223 s each on 16 vCPUs (AMD EPYC).", "PBEsol bands of a bulk crystal, in VASP (2 atoms): 85 s on 16 vCPUs (Intel Xeon).", "RPBE relaxation of a bulk crystal, in VASP, 3 runs (2 to 4 atoms): 9 to 431 s each on 16 vCPUs (AMD EPYC).", "RPBE bands of a bulk crystal, in VASP (2 atoms): 112 s on 16 vCPUs (AMD EPYC).", "PBEsol bands with spin–orbit coupling of a bulk crystal, in VASP (2 atoms): 344 s on 16 vCPUs (AMD EPYC).", "PBEsol relaxation of a film, in VASP, 2 runs (7 atoms): 61 to 279 s each on 16 vCPUs (AMD EPYC, Intel Xeon).", "r²SCAN relaxation of a film, in VASP (7 atoms): 209 s on 16 vCPUs (AMD EPYC).", "r²SCAN single point of a film, in VASP, 2 runs (7 atoms): 246 to 289 s each on 16 vCPUs (AMD EPYC).", "r²SCAN bands of a film, in VASP (7 atoms): 2,277 s on 16 vCPUs (AMD EPYC).", "r²SCAN single point of a bulk crystal, in VASP, 2 runs (2 to 4 atoms): 59 to 174 s each on 16 vCPUs (AMD EPYC, Intel Xeon).", "r²SCAN relaxation of a bulk crystal, in VASP, which ended unfinished (4 atoms): 473 s on 16 vCPUs (Intel Xeon).", "PBEsol bands of a film, in VASP (7 atoms): 687 s on 16 vCPUs (AMD EPYC).", "PBEsol single point of a bulk crystal, in VASP, 2 runs (2 to 4 atoms): 16 to 140 s each on 16 vCPUs (AMD EPYC, Intel Xeon).", "RPBE bands of a film, in VASP (7 atoms): 859 s on 16 vCPUs (Intel Xeon).", "RPBE single point of a bulk crystal, in VASP, 2 runs (2 to 4 atoms): 16 to 92 s each on 16 vCPUs (AMD EPYC).", "RPBE relaxation of a bulk crystal, in VASP, which ended unfinished, 6 runs (4 atoms): 232 to 405 s each on 16 vCPUs (AMD EPYC, Intel Xeon).", "PBEsol bands with spin–orbit coupling of a film, in VASP (7 atoms): 5,535 s on 16 vCPUs (AMD EPYC)."]}